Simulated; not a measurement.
{"property": "binding energies and charge levels of a defect pair", "host": "wurtzite ZnO", "formula": "ZnO", "space_group": "P6_3mc", "defect": "Cl on a site of O next to Cu on a site of Zn", "symbol": "Cl_O–Cu_Zn", "method": "The defects' values and the gaps are calculated by DFT, and not measured. The main ones are the hybrid HSE06's, with PBE0's and r²SCAN's beside them where those were obtained. The program is the DFT code (and for some runs version 0.2.0), a plane-wave PAW code, at 420 eV, with one mean-value k-point in each supercell. In every functional the cell is held at r²SCAN's lattice, and the host's sites and the distances between them are r²SCAN's. At each charge r²SCAN relaxed many starts in the small cell (sites, bonds made or broken, spins and random moves), and the best of those in the main cell. HSE06 then relaxed the best few at the charges that might be stable, with further starts where a carrier might settle on one atom. PBE0, whose gap is wider, relaxed HSE06's lowest states again. Charged cells have Kumagai and Oba's correction (Phys. Rev. B 89, 195205), by our own code, with the static permittivity. Band edges are the perfect crystal's in the same functional, a hybrid's from a coarse mesh plus r²SCAN's change to a fine one, and they aren't shifted to the measured gap. As a check of the size, r²SCAN's lowest structures were relaxed again in the large cell. There is no spin–orbit coupling, dispersion term or vibrational energy. Each run's spin is collinear and fixed. Open shells with no net spin were tried only on dangling bonds in a covalent crystal, or where some moments had turned over by themselves. Holes on separate anions were mostly tried only with parallel spins, so their net spin is undecided.", "known_error": "Against 60 measured levels of pairs, most of them in Si and none a deep one in an oxide, this method's HSE06 missed by 0.09 eV on average and by at most 0.42, so close levels or spins may be in the wrong order, and 14 of the 60 came out metastable or at or beyond a band's edge. Against 18 measured binding energies HSE06 missed by 0.21 eV on average and by at most 0.74, nearly always binding too strongly. Other functionals' values weren't checked against measurements. Levels in wide-gap oxides and nitrides are probably less sure, since they move with the share of exact exchange. The large cell moved about 95% of r²SCAN's levels and bindings by 0.09 eV or less, though it tends to move a layered host's further. Searching 61 defects again, with three times the random moves, found a lower state in HSE06 for 5 of them, by 0.2 to 0.5 eV, and at 7 of 183 stable charges.", "definitions": "The two parts are nearest neighbours of their kinds of site, and an interstitial lies beside its partner or on an atom beside it. A binding energy is the separate parts' energy less the pair's, so it's positive where they attract. At a fixed charge the parts share it in the cheapest way that their counted states allow, which may leave a hole (h⁺) or an electron (e⁻) to the crystal. At a given Fermi level each has its own stable charge, and electrons come and go at that level. A neutral defect is the lowest of its neutral state and its charged ones with their carriers given to the crystal, at the band's edge or self-trapped. Each charge has the lowest sites, shape and spin that were found for it, so a level may join states on unlike sites. Levels are thermodynamic. Stable charges, structures and unlabelled values are HSE06's. A level at or just beyond an edge is of a localised state, and may lie inside the real gap, above all where HSE06's is too narrow. Another functional's values are for the same charges, from its own valence band, and may lie outside its own gap. They're left out where no such state was obtained in it, or its lowest isn't counted. A state isn't counted if a carrier has over 30% of its weight spread on the far half of the atoms, so shallow, hydrogen-like levels are missing, and such a donor or acceptor shows as charged across the gap. Nor is one in which the host breaks down at an extreme charge, by joining its anions with more holes than the parts bring or by further atoms leaving their sites, though most that have a milder charge's shape do count, as do most pairs with v_O at +2. Such states weren't searched in full. A state's energy is its cell's less the perfect cell's, with its electrons exchanged at the valence band's top and no reservoir for its atoms. Its nearest atoms are in Å from its middle. An atom's moment is the spin in its share of the cell, which can be a neighbour's dangling bond's. A small v is a vacancy.", "notes_with_values_in_HSE06_unless_they_name_another_method": [], "band_gap_eV": {"HSE06": 2.53, "PBE0": 3.21, "r2SCAN": 1.24}, "binding_energies": {"at_fixed_charge": [{"reaction": "Cl_O(+1) + Cu_Zn(0) → Cl_O–Cu_Zn(+1)", "binding_eV": {"HSE06": 0.34, "PBE0": 0.34, "r2SCAN": 0.42, "r2SCAN_in_the_large_cell": 0.41}}, {"reaction": "Cl_O(+1) + Cu_Zn(0) + e⁻ → Cl_O–Cu_Zn(0)", "binding_eV": {"HSE06": 0.81}}], "by_fermi_level_in_HSE06": [{"fermi_level": "the valence band's top", "reaction": "Cl_O(+1) + Cu_Zn(+1) + e⁻ → Cl_O–Cu_Zn(+1)", "binding_eV": {"HSE06": 0.14}}, {"fermi_level": "mid-gap", "reaction": "Cl_O(+1) + Cu_Zn(0) → Cl_O–Cu_Zn(+1)", "binding_eV": {"HSE06": 0.34}}, {"fermi_level": "the conduction band's bottom", "reaction": "Cl_O(+1) + Cu_Zn(0) + e⁻ → Cl_O–Cu_Zn(0)", "binding_eV": {"HSE06": 0.81}}], "between_neutral_defects_in_HSE06": {"binding_eV": {"HSE06": 0.81}, "with_their_carriers_in_the_crystal": ["Cl_O(+1)"]}, "further_apart_in_r2SCAN": {"charge": 0, "about": "Some pairings beyond nearest neighbours, on the nearest pair's kinds of site, each relaxed once at its spin, with no search. A negative energy means that it's bound more strongly.", "pairings": [{"sites_apart_Å": 3.23, "energy_above_the_nearest_pair_eV": {"r2SCAN": 0.6}}, {"sites_apart_Å": 3.79, "energy_above_the_nearest_pair_eV": {"r2SCAN": 0.61}}, {"sites_apart_Å": 3.79, "energy_above_the_nearest_pair_eV": {"r2SCAN": 0.63}}, {"sites_apart_Å": 3.79, "energy_above_the_nearest_pair_eV": {"r2SCAN": 0.66}}, {"sites_apart_Å": 4.57, "energy_above_the_nearest_pair_eV": {"r2SCAN": 0.59}}, {"sites_apart_Å": 4.57, "energy_above_the_nearest_pair_eV": {"r2SCAN": 0.6}}, {"sites_apart_Å": 4.57, "energy_above_the_nearest_pair_eV": {"r2SCAN": 0.62}}]}}, "stable_charges_in_HSE06": [1, 0], "charge_transition_levels": [{"transition": "(+1/0)", "above_valence_band_eV": {"HSE06": 2.06, "PBE0": 2.43, "r2SCAN": 1.07, "r2SCAN_in_the_large_cell": 1.05}, "below_conduction_band_in_HSE06_eV": 0.47}], "parts_alone": {"Cl_O": {"stable_charges_in_HSE06": [1], "charge_transition_levels": []}, "Cu_Zn": {"stable_charges_in_HSE06": [1, 0], "charge_transition_levels": [{"transition": "(+1/0)", "above_valence_band_eV": {"HSE06": 0.2, "PBE0": 0.55, "r2SCAN": 0.05, "r2SCAN_in_the_large_cell": 0.06}, "below_conduction_band_in_HSE06_eV": 2.33}], "levels_at_or_just_beyond_an_edge_in_HSE06": [{"transition": "(0/-1)", "above_valence_band_eV": {"HSE06": 2.79, "PBE0": 3.16, "r2SCAN": 1.64, "r2SCAN_in_the_large_cell": 1.6}, "below_conduction_band_in_HSE06_eV": -0.26, "below_conduction_band_in_PBE0_eV": 0.05}]}}, "states": [{"method": "HSE06", "charge": 2, "stable_for_fermi_levels_eV": null, "net_spin_μB": 2, "structure": "One Cl lies on a 4-fold site of O, with 3 Zn at 2.37 to 2.41 Å and 1 Cu at 2.41 Å. One Cu lies 0.39 Å from a 4-fold site of Zn, with 3 O at 1.82 to 1.83 Å and 1 Cl at 2.41 Å. Those two atoms are 2.41 Å apart. Its largest moments, in μB, are 0.90 on Cu, 0.30 on O, 0.29 on O and 0.29 on O.", "energy_eV": {"HSE06": -3818.47}, "of_which_Kumagai_Oba_correction_eV": 0.899}, {"method": "HSE06", "charge": 1, "stable_for_fermi_levels_eV": [0.0, 2.06], "net_spin_μB": 1, "structure": "One Cl lies on a 4-fold site of O, with 3 Zn at 2.36 to 2.38 Å and 1 Cu at 2.47 Å. One Cu lies 0.52 Å from a 4-fold site of Zn, with 3 O at 1.88 to 1.92 Å and 1 Cl at 2.47 Å. Those two atoms are 2.47 Å apart. Its largest moments, in μB, are 0.75 on Cu.", "energy_eV": {"HSE06": -3819.067}, "of_which_Kumagai_Oba_correction_eV": 0.273, "nearest_atoms": ["Cl -1.02 -0.59 -0.36", "Cu 1.02 0.59 0.36", "O 0.57 2.29 -0.29", "O 2.27 -0.65 -0.29", "O 0.64 0.37 2.23", "Zn -2.95 0.51 0.42", "Zn -1.04 -2.82 0.42", "Zn -1.04 -0.61 -2.74"], "next_state_found": {"method": "HSE06", "higher_by_eV": {"HSE06": 0.06}, "net_spin_μB": 1, "structure": "One Cu lies 0.52 Å from a 4-fold site of Zn, with 3 O at 1.88 to 1.93 Å and 1 Cl at 2.47 Å. One Cl lies on a 4-fold site of O, with 3 Zn at 2.35 to 2.36 Å and 1 Cu at 2.47 Å. Those two atoms are 2.47 Å apart. Its largest moments, in μB, are 0.76 on Cu."}}, {"method": "HSE06", "charge": 0, "stable_for_fermi_levels_eV": [2.06, 2.53], "net_spin_μB": 0, "structure": "One Cu lies 0.57 Å from a 4-fold site of Zn, with 3 O at 2.02 Å and 1 Cl at 2.46 Å. One Cl lies on a 4-fold site of O, with 3 Zn at 2.34 to 2.37 Å and 1 Cu at 2.46 Å. Those two atoms are 2.46 Å apart.", "energy_eV": {"HSE06": -3817.005}, "of_which_Kumagai_Oba_correction_eV": 0, "nearest_atoms": ["Cu -1.00 0.58 0.43", "Cl 1.00 -0.58 -0.43", "O -0.55 2.33 -0.47", "O -2.28 -0.69 -0.47", "O -0.55 0.32 2.38", "Zn 2.94 0.48 0.32", "Zn 1.06 -2.80 0.32", "Zn 1.06 -0.61 -2.79"], "next_state_found": {"method": "HSE06", "higher_by_eV": {"HSE06": 0.11}, "net_spin_μB": 0, "structure": "One Cu lies 0.54 Å from a 4-fold site of Zn, with 3 O at 1.97 to 2.18 Å and 1 Cl at 2.41 Å. One Cl lies on a 4-fold site of O, with 3 Zn at 2.34 Å and 1 Cu at 2.41 Å. Those two atoms are 2.41 Å apart."}}], "search": {"charges_tried": [-2, -1, 0, 1, 2, 3, 4], "r2SCAN_relaxations_in_the_small_cell": 345, "r2SCAN_relaxations_in_the_main_cell": 25, "HSE06_relaxations": 11}, "host_crystal": {"lattice": "relaxed in r²SCAN", "primitive_cell_Å": ["3.2351 0.0000 0.0000", "-1.6176 2.8017 0.0000", "0.0000 0.0000 5.2112"], "atoms_Å": ["Zn 0.0000 1.8678 5.2096", "Zn 1.6176 0.9339 2.6040", "O 0.0000 1.8678 1.9767", "O 1.6176 0.9339 4.5823"], "static_permittivity_in_r2SCAN_xx_yy_zz": [8.8, 8.8, 9.7], "supercells": {"small": {"atoms": 72, "nearest_image_Å": 10}, "main": {"atoms": 140, "nearest_image_Å": 12.4, "matrix": [[2, 4, -1], [1, -3, -1], [-4, -3, -1]], "k_point": [0.23, -0.23, 0.25]}, "large": {"atoms": 280, "nearest_image_Å": 16}}}, "run_times": ["search of many r²SCAN relaxations, four at a time, in the small cell, 10 runs (72 atoms): 287 to 1,729 s each on 16 vCPUs (AMD EPYC).", "r²SCAN relaxation, in the main cell, 33 runs: 40 to 310 s each on 8 vCPUs (AMD EPYC).", "HSE06 band edges, in the primitive cell (4 atoms): 8 s on 32 vCPUs (AMD EPYC).", "r²SCAN band edges, in the primitive cell, 2 runs (4 atoms): 5 to 10 s each on 32 vCPUs (AMD EPYC).", "HSE06 relaxation, in the main cell, 12 runs: 5 to 26 s each on one H100.", "r²SCAN relaxation, in the large cell: 57 s on 32 vCPUs (AMD EPYC).", "r²SCAN relaxation, in the large cell, 2 runs: 6 to 9 s each on one H100.", "PBE0 relaxation, in the main cell, 3 runs: 5 to 10 s each on one H100.", "PBE0 band edges, in the primitive cell (4 atoms): 7 s on 32 vCPUs (AMD EPYC)."]}